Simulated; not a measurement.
{"formula": "Ba2La2Cu2Ti2O11", "space_group": "P4/mmm", "property": "lattice thermal conductivity", "of": {"temperature_K": 300}, "method": {"name": "harmonic phonons by finite displacements in r²SCAN", "program": "Our DFT code for the forces and phonopy 4.13 for the interpolation, with our own scripts for the force constants and sums", "known_error": "In our tests of r²SCAN, 11 of 136 crystals with a measured structure had an imaginary mode, and in 7 crystals whose lowest mode was at 20i to 73i cm⁻¹, VASP's lay within 9 cm⁻¹ of it."}, "notes": ["The remaining notes are on the crystal's structure and ground state.", "r²SCAN can choose the wrong magnetic order, or give one to a crystal that really has none."], "caution": "Some of these results are doubtful; see the notes after them.", "values": {"conductivity_W_per_m_K": null}, "structure": {"cell": {"a": 3.926, "c": 15.903}, "sites": [["Ba", "2g", 0, 0, 0.2657], ["La", "1a", 0, 0, 0], ["La", "1b", 0, 0, 0.5], ["Cu", "2h", 0.5, 0.5, 0.3898], ["Ti", "2h", 0.5, 0.5, 0.1274], ["O", "1c", 0.5, 0.5, 0], ["O", "2h", 0.5, 0.5, 0.2429], ["O", "4i", 0, 0.5, 0.1152], ["O", "4i", 0, 0.5, 0.4004]], "relaxed_in": "r²SCAN", "starting_structure": "a calculated one from the Materials Project"}, "ground_state": {"method": "r²SCAN", "program": "our DFT code", "energy_above_hull_meV_per_atom": 0, "magnetic_order": "antiferromagnetic"}, "notes_on_the_results": {"notes": ["No conductivity was calculated, since the Boltzmann equation needs every phonon to be real.", "There are imaginary modes at 2 of the 6 wavevectors that were calculated. The lowest calculated mode is 98i cm⁻¹ at A. It has 89% of its kinetic energy on O. O moves furthest. So the crystal would distort at 0 K, unless zero-point motion prevents it. Heat can make such a structure stable, which harmonic phonons can't show.", "The remaining notes are on the crystal's structure and ground state.", "Without a U, the gap in r²SCAN of a compound with moments on an open d shell can be several times too narrow."]}, "run_times": {"this_property": ["Our DFT code, r²SCAN single point, 59 runs (spin-polarised): from 37 s (38 atoms, 128 k-points) to 3.9 min (76 atoms, 64 k-points) on 16 vCPUs (AMD EPYC), summing to 2.5 h.", "Our DFT code, PBEsol+U single point, 2 runs (38 atoms, 16 k-points, spin-polarised): 20 to 23 s each on 4 vCPUs (AMD EPYC).", "Our DFT code, PBEsol+U single point, 2 runs (38 atoms, spin-polarised): 14 s (100 k-points) and 20 s (128 k-points) on 16 vCPUs (AMD EPYC).", "Our DFT code, PBEsol+U search for the lowest filling of the orbitals (38 atoms, 9 k-points, spin-polarised, light settings): 18 s on 4 vCPUs (AMD EPYC).", "Our DFT code, PBEsol+U relaxation (38 atoms, 36 k-points, spin-polarised, 7 steps): 23 s on 16 vCPUs (AMD EPYC).", "Our DFT code, PBEsol+U single point with band energies, 3 runs (38 atoms, 100 k-points, spin-polarised): from 19 s (bands at 7 k-points) to 41 s (bands at 42 k-points) on 16 vCPUs (AMD EPYC), summing to 80 s.", "Our DFT code, PBEsol+U DFPT permittivity and Born charges with their ground state (38 atoms, 50 k-points, further k-points of its own for the field's response, spin-polarised): 1.8 min on 16 vCPUs (AMD EPYC).", "phonopy, phonon spectrum and thermal properties from given force constants (19 atoms): 6 s on 4 vCPUs (Intel Xeon).", "phonopy, phonon density of states from given force constants (19 atoms): 2 s on 4 vCPUs (AMD EPYC).", "Together these used 41 vCPU-hours."]}}